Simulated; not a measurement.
{"material": "amorphous B₄₅N₂₉H₂₆ at 2.031 g/cm³", "nominal_atomic_percent": {"B": 45.0, "H": 26.0, "N": 29.0}, "how_its_cells_were_made": "Learned potentials (NEPs) cooled 6 melts of about 121 atoms (starting temperature 3100 to 3800 K) at 6.9 to 32 K/ps, at the stated density. Of several coolings of each, the amorphous one of lowest energy was annealed by the learned potential PET-MAD. The amorphous ones were 4 from NEP89. VASP, in r²SCAN+rVV10 without spin, then relaxed each glass's atoms at 0 K. Springs hindered gas molecules from forming while it was hot, and where there is Si they also hinder any O from bonding to C or H. The density is an input. So fast a quench leaves far more dangling bonds than a real film has, and the composition may really crystallise or unmix.", "cell": "Number 1 of 4. One cell's values scatter about the glass's.", "atoms_in_the_cell": {"B": 55, "H": 32, "N": 35}, "structure": {"method": "A learned potential's quench, last relaxed in r²SCAN+rVV10 by our DFT code.", "cubic_cell_side_angstrom": 9.702, "positions_angstrom": {"B": [[7.11, 2.04, 6.9], [5.35, 6.7, 3.41], [8.27, 6.13, 9.22], [8.55, 6.49, 2.86], [1.93, 1.68, 6.55], [1.14, 0.38, 1.0], [5.33, 1.49, 5.29], [2.49, 4.37, 1.3], [9.63, 3.17, 1.18], [0.29, 7.66, 8.35], [2.54, 2.92, 8.74], [8.42, 9.66, 7.97], [3.18, 0.58, 8.68], [2.04, 5.61, 8.91], [7.48, 4.54, 7.23], [9.43, 2.18, 3.94], [4.99, 9.64, 8.98], [8.14, 1.46, 2.98], [1.17, 5.43, 3.19], [2.19, 6.85, 6.79], [8.51, 0.35, 1.68], [6.52, 3.72, 5.06], [8.39, 5.61, 5.17], [6.63, 3.03, 9.2], [4.31, 5.84, 5.49], [1.3, 2.18, 1.11], [4.09, 8.76, 0.67], [8.76, 3.04, 2.63], [3.33, 4.6, 7.15], [0.07, 4.87, 1.09], [1.07, 4.04, 7.17], [3.5, 1.99, 1.25], [4.97, 2.75, 3.3], [0.75, 7.11, 5.0], [5.83, 5.31, 8.93], [6.81, 9.43, 6.15], [5.4, 3.69, 1.17], [3.01, 0.41, 1.17], [9.23, 0.47, 3.83], [0.95, 2.84, 2.71], [2.37, 9.05, 5.32], [2.41, 8.99, 0.08], [4.97, 8.81, 4.64], [8.31, 2.02, 1.23], [0.18, 5.49, 7.1], [5.93, 4.6, 2.46], [9.65, 1.71, 0.24], [7.09, 7.54, 4.6], [0.82, 9.38, 2.82], [1.92, 1.14, 2.39], [6.84, 6.56, 1.32], [3.62, 8.71, 8.66], [8.99, 7.91, 1.0], [1.17, 1.07, 4.0], [3.03, 7.0, 4.05]], "H": [[8.31, 8.0, 6.18], [7.01, 1.42, 3.33], [0.43, 2.82, 5.67], [5.88, 9.09, 8.42], [3.31, 9.09, 3.4], [1.5, 8.47, 3.09], [5.39, 5.58, 5.91], [7.98, 9.59, 9.07], [9.6, 1.64, 8.75], [3.1, 6.12, 9.09], [4.17, 3.81, 6.87], [1.61, 6.24, 1.03], [5.11, 9.57, 0.66], [0.03, 7.91, 4.51], [9.0, 2.73, 4.89], [8.13, 3.98, 2.94], [7.49, 9.56, 1.33], [8.77, 9.57, 4.73], [3.68, 7.81, 7.9], [6.32, 5.04, 7.64], [1.7, 8.04, 0.15], [8.47, 2.9, 8.24], [4.4, 7.76, 1.23], [5.09, 1.14, 9.01], [8.07, 6.41, 7.32], [8.82, 5.1, 0.31], [2.68, 3.97, 3.44], [0.36, 9.01, 6.76], [6.27, 1.83, 1.11], [4.9, 5.95, 8.54], [3.56, 4.91, 1.37], [3.7, 1.26, 3.95]], "N": [[9.63, 6.02, 5.72], [5.52, 3.88, 9.41], [1.92, 0.74, 5.4], [7.57, 0.69, 6.98], [9.67, 5.64, 2.47], [4.62, 2.64, 1.88], [0.04, 9.13, 1.51], [1.21, 6.52, 7.89], [9.16, 7.3, 9.46], [1.47, 5.32, 0.59], [4.41, 1.89, 4.28], [2.26, 4.22, 8.12], [7.03, 2.17, 0.53], [6.88, 6.11, 9.67], [5.88, 3.81, 3.72], [7.89, 6.44, 4.1], [7.97, 7.33, 1.84], [1.12, 2.87, 6.42], [1.75, 6.47, 4.0], [6.23, 2.48, 5.83], [2.54, 2.95, 0.53], [9.57, 8.85, 7.63], [8.46, 5.58, 7.8], [2.63, 1.7, 7.94], [3.45, 8.59, 4.29], [7.51, 4.58, 5.74], [1.79, 7.95, 5.99], [1.9, 4.11, 2.8], [3.22, 5.84, 6.48], [5.51, 0.08, 5.57], [5.84, 7.94, 3.96], [5.92, 6.02, 2.33], [7.52, 3.13, 7.91], [4.19, 6.17, 4.12], [7.36, 8.15, 5.86]]}}, "density": {"method": "It's an input.", "g_per_cm3": 2.03}, "pressure": {"method": "The static pressure at that density, in r²SCAN+rVV10 by our DFT code.", "known_error": "It was within 1.5 GPa of VASP's in 19 films. It depends on the quench, and isn't a prediction of a deposited film's stress.", "gpa": 2.4}, "thermal_conductivity": {"method": "Calculated by the harmonic theory of Allen and Feldman, in r²SCAN+rVV10 without spin, by our plane-wave PAW DFT code. That relaxed the cell's atoms again at its volume, to 0.003 eV/Å, and found its force constants by perturbation theory, at 500 eV and the k-point (¼, ¼, ¼). They were interpolated to 4×4×4 wavevectors, with the long-ranged forces of the Born charges. A mode's diffusivity sums its couplings to the others by the heat flux, and we gave that sum's delta function a Gaussian's standard deviation of 2.3 meV, which is four spacings of the lower half of the modes. The modes have Bose–Einstein statistics, and the structure is frozen at every temperature. Anharmonicity, the long free paths of sound waves, any electrons' heat and a film's interfaces are left out.", "known_error": "It failed its check, and can read far too low. For 17 films of silicon nitride, silicon and carbon at room temperature, it gave a median 0.7 of the measured value, and 0.4 to 1.0 for eight in ten. It told them apart no better than one constant does. Hydrogenated silicon came out at a third of the measured value, and a bulk diamond-like carbon at under a tenth. Three carbon films read 0.8 to 1.5 at room temperature, and 0.4 to 0.9 at 100 K.", "cautions": ["Some of these results are doubtful; see the notes after them."], "at_300_k_w_per_m_k": 1.09, "along_x_y_and_z_at_300_k_w_per_m_k": [0.87, 1.22, 1.17], "by_temperature_w_per_m_k": {"100 K": 0.342, "150 K": 0.562, "200 K": 0.764, "250 K": 0.939, "300 K": 1.09, "400 K": 1.31, "500 K": 1.47, "600 K": 1.57}, "notes_on_the_results": {"cautions": ["In this cell, halving or doubling the Gaussian changes the value at 100 K by 14%."]}}, "dielectric_response": {"method": "Perturbation theory in r²SCAN+rVV10 by our DFT code, on a shifted 2×2×2 mesh, with the ions' part from the harmonic modes at Γ. One soft mode can dominate that part in a cell.", "known_error": "These weren't checked against measurements, and defect levels in a quenched cell's gap can inflate them. In 16 cells the electronic constant was a median 7% above that of a method in VASP, and the static one 11%.", "electronic_dielectric_constant": 4.34, "static_dielectric_constant": 6.32, "mean_born_charges_e": {"B": 1.31, "H": -0.07, "N": -2.0}}, "notes_on_the_results": {"remarks": ["2 of the 6 melts ended with crystallites or stacked layers, and are left out."]}, "run_times": ["r²SCAN+rVV10 relaxation, perturbation theory with a field and Allen–Feldman sums in our DFT code (122 atoms): 549 s on 16 vCPUs (AMD EPYC)."]}